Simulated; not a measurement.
{"series": "Exchange of hydroxide, oxide or water for H₄SiO₄, to give M(VI) with 1 × silicate, at a net charge of −1", "what_changes": "the element M", "about": "These values are gathered from the members' own records, and the series may have further members that aren't given here. A pair of members is compared in the methods that have both. The methods disagree on it if two put it in opposite orders, each by more than any stated margin, and it's otherwise too close to tell if one is within that margin. Signs are counted likewise. A percentage is null where the mean size is within the margin. Agreement between methods doesn't show that they're right.", "quantities": [{"quantity": "log₁₀ K of exchange, with 12 outer waters", "methods_and_checks": ["Single points in def2-TZVPD and SMD water, with any CCSD(T) in a local approximation (DLPNO) and near its basis limit, on B3LYP-D4's structures and vibrations of the lowest forms that a learned potential proposed, at 25 °C. Any CCSD(T) has ωB97M-V's outer waters. All methods share their arrangements, which scatter by about 6 kJ/mol a solute, so small differences between members may be chance. We found too few measured constants of this sort to check it. As a rough guide, this is the check of our binding constants. Against 553 binding constants that were measured, or follow from measured constants, ωB97M-V's values with 12 outer waters were 2.5 powers of ten off on average (50% of their mean size), with a mean error of +1.8.", {"for": ["Mo", "W"], "about": "The local approximation can err more for a metal's oxo ions than for other species. On seven such reactions it was within 0.04 eV of canonical CCSD(T) for four, and off by 1.0, 2.2 and 2.3 powers of ten for the rest, the last being for HMnO₄'s pKa with no outer waters, which it puts at −2.0 against the canonical −4.3 (about 50% off)."}], "members": [{"member": "Mo", "note": "[MoO₃(OH)]⁻ + H₄SiO₄ ⇌ [MoO₃(H₃SiO₄)]⁻ + H₂O.", "ωB97M-V": 1.2, "PBE0-D3(BJ)": 1.0, "r²SCAN-D4": -0.6, "CCSD(T)": 2.0}, {"member": "Te", "note": "[TeO(OH)₅]⁻ + H₄SiO₄ ⇌ [TeO(H₃SiO₄)(OH)₄]⁻ + H₂O.", "ωB97M-V": -2.5, "PBE0-D3(BJ)": -3.0, "r²SCAN-D4": -3.8, "CCSD(T)": -2.5}, {"member": "W", "note": "[WO₃(OH)]⁻ + H₄SiO₄ ⇌ [WO₃(H₃SiO₄)]⁻ + H₂O.", "ωB97M-V": 2.2, "PBE0-D3(BJ)": 2.5, "r²SCAN-D4": 1.5, "CCSD(T)": 2.8}], "agreement": {"margin": 0.5, "all methods": {"on_each_member's_sign": {"agree": 2, "disagree": 1}, "on_each_pair's_order": {"agree": 3, "disagree": 0}}, "PBE0-D3(BJ) against ωB97M-V": {"on_each_member's_sign": {"agree": 3, "disagree": 0}, "on_each_pair's_order": {"agree": 3, "disagree": 0}, "mean_difference": -0.133, "mean_absolute_difference_as_percent_of_the_mean_size": 16.9, "mean_absolute_difference_in_changes_between_members_as_percent_of_their_mean_size": 17.0}, "r²SCAN-D4 against ωB97M-V": {"on_each_member's_sign": {"agree": 2, "disagree": 1}, "on_each_pair's_order": {"agree": 3, "disagree": 0}, "mean_difference": -1.27, "mean_absolute_difference_as_percent_of_the_mean_size": 64.4, "mean_absolute_difference_in_changes_between_members_as_percent_of_their_mean_size": 23.4}, "CCSD(T) against ωB97M-V": {"on_each_member's_sign": {"agree": 3, "disagree": 0}, "on_each_pair's_order": {"agree": 3, "disagree": 0}, "mean_difference": 0.467, "mean_absolute_difference_as_percent_of_the_mean_size": 23.7, "mean_absolute_difference_in_changes_between_members_as_percent_of_their_mean_size": 17.0}}}, {"quantity": "log₁₀ K of exchange, with no outer waters", "methods_and_checks": ["Single points in def2-TZVPD and SMD water, with any CCSD(T) in a local approximation (DLPNO) and near its basis limit, on B3LYP-D4's structures and vibrations of the lowest forms that a learned potential proposed, at 25 °C. Each species' form was chosen by ωB97M-V, allowing for outer waters, and so needn't be its lowest without them, or in another method. We found too few measured constants of this sort to check it. As a rough guide, this is the check of our binding constants. Against 553 binding constants that were measured, or follow from measured constants, ωB97M-V's values with no outer waters were 9.3 powers of ten off on average (185% of their mean size), with a mean error of +9.3.", {"for": ["Mo", "W"], "about": "The local approximation can err more for a metal's oxo ions than for other species. On seven such reactions it was within 0.04 eV of canonical CCSD(T) for four, and off by 1.0, 2.2 and 2.3 powers of ten for the rest, the last being for HMnO₄'s pKa with no outer waters, which it puts at −2.0 against the canonical −4.3 (about 50% off)."}], "members": [{"member": "Mo", "note": "[MoO₃(OH)]⁻ + H₄SiO₄ ⇌ [MoO₃(H₃SiO₄)]⁻ + H₂O.", "ωB97M-V": 0.8, "PBE0-D3(BJ)": 1.0, "r²SCAN-D4": 0.7, "LC-ωPBE-D3(BJ)": 1.4, "CCSD(T)": 1.6}, {"member": "Te", "note": "[TeO(OH)₅]⁻ + H₄SiO₄ ⇌ [TeO(H₃SiO₄)(OH)₄]⁻ + H₂O.", "ωB97M-V": 2.7, "PBE0-D3(BJ)": 3.1, "r²SCAN-D4": 2.8, "LC-ωPBE-D3(BJ)": 3.3, "CCSD(T)": 2.7}, {"member": "W", "note": "[WO₃(OH)]⁻ + H₄SiO₄ ⇌ [WO₃(H₃SiO₄)]⁻ + H₂O.", "ωB97M-V": 0.8, "PBE0-D3(BJ)": 1.0, "r²SCAN-D4": 0.6, "LC-ωPBE-D3(BJ)": 1.3, "CCSD(T)": 1.4}], "agreement": {"margin": 0.5, "all methods": {"on_each_member's_sign": {"agree": 3, "disagree": 0}, "on_each_pair's_order": {"agree": 2, "disagree": 0, "too_close_to_tell": 1}}, "PBE0-D3(BJ) against ωB97M-V": {"on_each_member's_sign": {"agree": 3, "disagree": 0}, "on_each_pair's_order": {"agree": 2, "disagree": 0, "too_close_to_tell": 1}, "mean_difference": 0.267, "mean_absolute_difference_as_percent_of_the_mean_size": 18.6, "mean_absolute_difference_in_changes_between_members_as_percent_of_their_mean_size": 10.5}, "r²SCAN-D4 against ωB97M-V": {"on_each_member's_sign": {"agree": 3, "disagree": 0}, "on_each_pair's_order": {"agree": 2, "disagree": 0, "too_close_to_tell": 1}, "mean_difference": -0.0667, "mean_absolute_difference_as_percent_of_the_mean_size": 9.3, "mean_absolute_difference_in_changes_between_members_as_percent_of_their_mean_size": 15.8}, "LC-ωPBE-D3(BJ) against ωB97M-V": {"on_each_member's_sign": {"agree": 3, "disagree": 0}, "on_each_pair's_order": {"agree": 2, "disagree": 0, "too_close_to_tell": 1}, "mean_difference": 0.567, "mean_absolute_difference_as_percent_of_the_mean_size": 39.5, "mean_absolute_difference_in_changes_between_members_as_percent_of_their_mean_size": 5.3}, "CCSD(T) against ωB97M-V": {"on_each_member's_sign": {"agree": 3, "disagree": 0}, "on_each_pair's_order": {"agree": 2, "disagree": 0, "too_close_to_tell": 1}, "mean_difference": 0.467, "mean_absolute_difference_as_percent_of_the_mean_size": 32.6, "mean_absolute_difference_in_changes_between_members_as_percent_of_their_mean_size": 42.1}}}, {"quantity": "the product's shortest bond from the centre to that ligand, in Å", "methods_and_checks": ["B3LYP-D4 in C-PCM water, with no outer waters. Each species' form was chosen by ωB97M-V, allowing for outer waters, and so needn't be its lowest without them, or in another method."], "members": [{"member": "Mo", "note": "In [MoO₃(H₃SiO₄)]⁻.", "B3LYP-D4": 1.907}, {"member": "Te", "note": "In [TeO(H₃SiO₄)(OH)₄]⁻.", "B3LYP-D4": 2.013}, {"member": "W", "note": "In [WO₃(H₃SiO₄)]⁻.", "B3LYP-D4": 1.906}]}]}